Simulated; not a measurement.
{"series": "Capture at the (0/-1) level of N_O in α-Al₂O₃, alone and with a neighbouring defect", "what_changes": "the neighbour", "about": "These values are gathered from the members' own records, and the series may have further members that aren't given here. A pair of members is compared in the methods that have both. The methods disagree on it if two put it in opposite orders, each by more than any stated margin, and it's otherwise too close to tell if one is within that margin. Signs are counted likewise. A percentage is null where the mean size is within the margin. Agreement between methods doesn't show that they're right.", "quantities": [{"quantity": "the level above the valence band, in eV", "methods_and_checks": ["DFT, in supercells of 120 to 224 sites, with the screened hybrid HSE06, r²SCAN with 1/ε∞ of exact exchange (DD-r²SCAN), the middle-range hybrid HISS and plain r²SCAN. Each has its own band edges and its own curves, along the line between the two charges' minima. A small v is a vacancy. HSE06's levels passed their lab check, missing 55 measured ones, mostly in Si, Ge and GaN, by 0.13 eV on average (10% of the gap), while HISS's and r²SCAN's failed it. HSE06's differences within a host missed by 0.14 eV, nearly their own mean size, its only three in oxides were about 0.4 eV too shallow, and no gate oxide or silicon nitride was checked."], "members": [{"member": "N_O", "HSE06": 2.93, "DD-r²SCAN": 4.12, "HISS": 3.62, "r²SCAN": 2.22}, {"member": "N_O–v_Al", "note": "Its own record has further notes. In N_O–v_Al(0), N has left its site. The search for starts, in HSE06 or r²SCAN, met a state well under its own lowest N_O–v_Al(0), at this charge or another, in which the host had rearranged further or another defect had formed. That state wasn't taken as a start.", "HSE06": 2.47, "DD-r²SCAN": 3.58, "HISS": 3.07, "r²SCAN": 1.69}, {"member": "N_O–v_O", "HSE06": 4.65, "DD-r²SCAN": 5.9, "HISS": 5.42, "r²SCAN": 3.93}, {"member": "C_Al–N_O", "note": "-1 is never the stable charge. Its own record has further notes. In C_Al–N_O(-1), C has left its site.", "HSE06": 5.8, "DD-r²SCAN": 6.79, "HISS": 6.43, "r²SCAN": 4.91}, {"member": "C_O–N_O", "HSE06": 4.21, "DD-r²SCAN": 5.39, "HISS": 4.93, "r²SCAN": 3.46}, {"member": "N_O–N_O", "note": "Its own record has further notes.", "HSE06": 3.59, "DD-r²SCAN": 4.48, "HISS": 4.2, "r²SCAN": 2.58}, {"member": "Mg_Al–N_O", "HSE06": 1.92, "DD-r²SCAN": 2.98, "HISS": 2.5}, {"member": "N_O–Si_Al", "note": "-1 is never the stable charge.", "HSE06": 7.75, "DD-r²SCAN": 8.75, "HISS": 8.44, "r²SCAN": 6.87}, {"member": "N_O–Zn_Al", "HSE06": 2.04, "DD-r²SCAN": 3.1, "HISS": 2.63, "r²SCAN": 1.37}, {"member": "Ga_Al–N_O", "HSE06": 2.71, "DD-r²SCAN": 3.89, "HISS": 3.38, "r²SCAN": 2.0}, {"member": "Ge_Al–N_O", "note": "-1 is never the stable charge.", "HSE06": 6.57, "DD-r²SCAN": 7.72, "HISS": 7.32, "r²SCAN": 5.71}, {"member": "N_O–Y_Al", "note": "Its own record has further notes.", "HSE06": 3.27, "DD-r²SCAN": 4.47, "HISS": 3.97, "r²SCAN": 2.55}, {"member": "N_O–Zr_Al", "note": "Its own record has further notes.", "HSE06": 6.87, "DD-r²SCAN": 7.88, "HISS": 7.47, "r²SCAN": 6.14}, {"member": "Hf_Al–N_O", "HSE06": 7.46, "DD-r²SCAN": 8.51, "HISS": 8.12, "r²SCAN": 6.69}]}, {"quantity": "the mean of the two charges' relaxation energies, in eV", "methods_and_checks": ["DFT, in supercells of 120 to 224 sites, with the screened hybrid HSE06, r²SCAN with 1/ε∞ of exact exchange (DD-r²SCAN), the middle-range hybrid HISS and plain r²SCAN. Each has its own band edges and its own curves, along the line between the two charges' minima. A small v is a vacancy. These missed their lab check: 20 in HSE06, mostly in GaN, were too large by 0.17 eV on average (53% of their mean), as an offset and not a factor, though changes within a host were good to 28%."], "members": [{"member": "N_O", "HSE06": 1.49, "DD-r²SCAN": 1.6, "HISS": 1.61, "r²SCAN": 1.43}, {"member": "N_O–v_Al", "note": "Its own record has further notes. In N_O–v_Al(0), N has left its site.", "HSE06": 2.0, "HISS": 2.29, "r²SCAN": 1.71}, {"member": "N_O–v_O", "HSE06": 1.62, "DD-r²SCAN": 1.68, "HISS": 1.72, "r²SCAN": 1.58}, {"member": "C_Al–N_O", "note": "-1 is never the stable charge. Its own record has further notes. In C_Al–N_O(-1), C has left its site.", "HSE06": 1.84, "DD-r²SCAN": 1.97, "r²SCAN": 1.82}, {"member": "C_O–N_O", "HSE06": 1.64, "r²SCAN": 1.64}, {"member": "N_O–N_O", "note": "Its own record has further notes.", "HSE06": 3.46, "DD-r²SCAN": 3.81, "HISS": 3.98, "r²SCAN": 3.06}, {"member": "Mg_Al–N_O", "note": "r²SCAN's rests on an extended curve.", "HSE06": 1.49, "DD-r²SCAN": 1.71, "HISS": 1.72}, {"member": "N_O–Si_Al", "note": "-1 is never the stable charge. HSE06's, DD-r²SCAN's, HISS's and r²SCAN's rest on an extended curve.", "HSE06": 2.46, "DD-r²SCAN": 2.81, "HISS": 2.82}, {"member": "N_O–Zn_Al", "HSE06": 1.4, "DD-r²SCAN": 1.63, "HISS": 1.65, "r²SCAN": 1.14}, {"member": "Ga_Al–N_O", "HSE06": 1.45, "DD-r²SCAN": 1.56, "HISS": 1.57, "r²SCAN": 1.37}, {"member": "Ge_Al–N_O", "note": "-1 is never the stable charge. HSE06's and r²SCAN's rest on an extended curve.", "HSE06": 2.0, "DD-r²SCAN": 2.24, "HISS": 2.22}, {"member": "N_O–Y_Al", "note": "Its own record has further notes.", "HSE06": 1.32, "DD-r²SCAN": 1.41, "HISS": 1.42, "r²SCAN": 1.26}, {"member": "N_O–Zr_Al", "note": "Its own record has further notes.", "HSE06": 1.15, "HISS": 1.2}, {"member": "Hf_Al–N_O", "note": "r²SCAN's rests on an extended curve.", "DD-r²SCAN": 1.2, "HISS": 1.19, "r²SCAN": 1.1}]}, {"quantity": "the classical barrier to capturing an electron, in eV, where the level is in the gap and the curves give one under 2.5", "methods_and_checks": ["DFT, in supercells of 120 to 224 sites, with the screened hybrid HSE06, r²SCAN with 1/ε∞ of exact exchange (DD-r²SCAN), the middle-range hybrid HISS and plain r²SCAN. Each has its own band edges and its own curves, along the line between the two charges' minima. A small v is a vacancy. These missed their lab check: half of 16 in HSE06 were 0.12 to 2.3 eV where the measured activation energy is under 0.09, so a high one doesn't show that the real capture is slow."], "members": [{"member": "N_O"}, {"member": "N_O–v_Al", "note": "Its own record has further notes. In N_O–v_Al(0), N has left its site. HSE06's, DD-r²SCAN's, HISS's and r²SCAN's rest on an extended curve."}, {"member": "N_O–v_O"}, {"member": "C_Al–N_O", "note": "-1 is never the stable charge. Its own record has further notes. In C_Al–N_O(-1), C has left its site."}, {"member": "C_O–N_O"}, {"member": "N_O–N_O", "note": "Its own record has further notes. HSE06's, DD-r²SCAN's, HISS's and r²SCAN's rest on an extended curve.", "HSE06": 0.0, "DD-r²SCAN": 0.09, "HISS": 0.02, "r²SCAN": 0.02}, {"member": "Mg_Al–N_O", "note": "HSE06's is over 2.5."}, {"member": "N_O–Si_Al", "note": "-1 is never the stable charge. HSE06's, DD-r²SCAN's, HISS's and r²SCAN's rest on an extended curve."}, {"member": "N_O–Zn_Al", "note": "HSE06's is over 2.5."}, {"member": "Ga_Al–N_O", "note": "HSE06's is over 2.5.", "r²SCAN": 2.43}, {"member": "Ge_Al–N_O", "note": "-1 is never the stable charge. HSE06's, DD-r²SCAN's and r²SCAN's rest on an extended curve.", "HSE06": 0.03, "DD-r²SCAN": 0.0, "HISS": 0.0, "r²SCAN": 0.04}, {"member": "N_O–Y_Al", "note": "Its own record has further notes."}, {"member": "N_O–Zr_Al", "note": "Its own record has further notes.", "HSE06": 0.0, "r²SCAN": 0.0}, {"member": "Hf_Al–N_O", "HSE06": 0.05, "DD-r²SCAN": 0.04, "HISS": 0.0, "r²SCAN": 0.09}]}, {"quantity": "the classical barrier to capturing a hole, in eV, where the level is in the gap and the curves give one under 2.5", "methods_and_checks": ["DFT, in supercells of 120 to 224 sites, with the screened hybrid HSE06, r²SCAN with 1/ε∞ of exact exchange (DD-r²SCAN), the middle-range hybrid HISS and plain r²SCAN. Each has its own band edges and its own curves, along the line between the two charges' minima. A small v is a vacancy. These missed their lab check: half of 16 in HSE06 were 0.12 to 2.3 eV where the measured activation energy is under 0.09, so a high one doesn't show that the real capture is slow."], "members": [{"member": "N_O", "note": "HSE06's, DD-r²SCAN's and r²SCAN's rest on an extended curve."}, {"member": "N_O–v_Al", "note": "Its own record has further notes. In N_O–v_Al(0), N has left its site. HSE06's is 0.0 to 0.2, by where the extension begins. DD-r²SCAN's, HISS's and r²SCAN's rest on an extended curve.", "r²SCAN": 0.07}, {"member": "N_O–v_O", "note": "HSE06's and HISS's rest on an extended curve."}, {"member": "C_Al–N_O", "note": "-1 is never the stable charge. Its own record has further notes. In C_Al–N_O(-1), C has left its site."}, {"member": "C_O–N_O", "note": "HSE06's, HISS's and r²SCAN's rest on an extended curve."}, {"member": "N_O–N_O", "note": "Its own record has further notes."}, {"member": "Mg_Al–N_O", "note": "HSE06's, DD-r²SCAN's and r²SCAN's rest on an extended curve.", "HSE06": 0.08, "r²SCAN": 0.0}, {"member": "N_O–Si_Al", "note": "-1 is never the stable charge. HSE06's is over 2.5."}, {"member": "N_O–Zn_Al", "note": "DD-r²SCAN's and r²SCAN's rest on an extended curve.", "r²SCAN": 0.05}, {"member": "Ga_Al–N_O", "note": "HSE06's, DD-r²SCAN's and r²SCAN's rest on an extended curve.", "HSE06": 0.35, "DD-r²SCAN": 1.03, "HISS": 0.6}, {"member": "Ge_Al–N_O", "note": "-1 is never the stable charge. HSE06's is over 2.5."}, {"member": "N_O–Y_Al", "note": "Its own record has further notes. r²SCAN's rests on an extended curve."}, {"member": "N_O–Zr_Al", "note": "Its own record has further notes. HSE06's is over 2.5."}, {"member": "Hf_Al–N_O", "note": "HSE06's is over 2.5."}]}]}